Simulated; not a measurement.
{"formula": "Zr2Mn", "space_group": "P-3m1", "property": "optical response and colour of a metal", "method": {"name": "r²SCAN", "program": "dft", "known_error": "In our tests on 21 metals, its reflectance near 633 nm missed the measured one by 4 percentage points in the median, but by 19 to 28 in copper, TiN and AuAl₂, and in an earlier test by 38 in VN."}, "notes": ["The spectrum is that of independent particles, without local fields or spin–orbit coupling. The free electrons' damping isn't calculated, but taken as 0.1 eV. The transitions between bands are smeared by 0.1 eV, and their lifetimes, which would smooth peaks and dips, are left out.", "A reflectance is a flat surface's at normal incidence, and the colour is that of its mirror reflection in daylight. They and ε are means over polarisations. The film is free-standing and has that mean ε, and the sunlight is AM1.5G. The sphere is far smaller than the wavelength, and a value for a range is a mean over photon energy. The dip is the lowest clear local minimum from 390 to 750 nm, and its place is only rough.", "These are the figures of the magnetic order that is given, and can change much with that order. The plasma energy and colour can be far off if the moments are false.", "The lowest plasmon is taken as the first energy at which ε₁ rises through zero with an ε₂ under 2, or under 5 if that zero is sharp. The strongest peak of energy loss can lie far higher. Over 8 eV ε₁ often grazes zero, so the plasmon can be many eV wide, and another zero could have counted. Its energy hasn't been tested against measurement.", "The remaining notes are on the crystal's structure and ground state.", "r²SCAN can give a metal moments that are too large, or that the real one lacks, and can choose the wrong order.", "r²SCAN's large moments on Mn made several metals' volumes over 5% too large in our tests."], "caution": "The crystal's structure or ground state is in some doubt; see the notes after the results.", "structure": {"cell": {"a": 4.811, "c": 3.041}, "sites": [["Zr", "2d", "1/3", "2/3", 0.2773], ["Mn", "1a", 0, 0, 0]], "relaxed_in": "r²SCAN", "starting_structure": "a guess, made by putting other elements into a known structure and scaling its cell"}, "values": {"unscreened_plasma_energy_of_free_electrons_eV": 2.27, "least_unscreened_plasma_energy_over_polarisations_eV": 1.93, "polarisation_of_plasmon_and_onset": "across c", "lowest_plasmon_eV": 16.32, "interband_onset_eV": null, "reflectance_percent": {"450 nm": 53, "550 nm": 58, "633 nm": 57, "650 nm": 57}, "permittivity_at_633_nm": {"ε1": -2.1, "ε2": 21}, "dip_in_reflectance": {"wavelength_nm": 430, "reflectance_percent": 52}, "interband_ε2": {"0.5 eV": 102, "0.75 eV": 71, "1 eV": 53, "1.25 eV": 46, "1.5 eV": 32, "2 eV": 21, "3 eV": 17, "5 eV": 10}, "plasmonic_quality_−ε1/ε2_at_633_nm": 0.1, "colour_CIELAB": {"L*": 80, "a*": -1, "b*": 4, "C*": 4}, "sunlight_absorbed_by_an_opaque_piece_percent": 38, "daylight_through_a_10_nm_film_percent": 21, "width_of_hyperbolic_range_eV": 0.0, "absorption_of_a_small_sphere_in_water_um2_per_um3": {"400 to 700 nm": 14, "700 to 1350 nm": 4.0}, "mean_interband_ε2_from_800_to_2500_nm": 58}, "ground_state": {"method": "r²SCAN", "program": "dft", "energy_above_hull_meV_per_atom": 169, "magnetic_order": "antiferromagnetic"}, "notes_on_the_results": {"notes": ["The free electrons' plasma energy is 2.27 eV (2.4 across c and 1.9 along c). The plasmon is given for light polarised across c, where the crystal conducts best. That polarisation's ε₁ first rises through zero at 0.20 eV, but with an ε₂ of 181 that is too damped to count as a plasmon. The lowest zero that is sharp, or has little loss, is the plasmon at 16.32 eV.", "For light polarised across c, the ε₂ of the transitions between bands is already over 1 at 0.3 eV, the lowest energy that is looked at, so no onset is given. A clear window, in which it stays under 1 just above the plasmon, is looked for only where the plasmon lies under 5 eV.", "At 633 nm, by axis, ε is −5.1 + 21i across c and 4.1 + 21i along c. Depending on the polarisation, it reflects 60% across c and 51% along c, a contrast of 8 points by the unrounded values.", "The absorption of a small sphere of it in water has no strong, clear peak between 0.5 and 5 eV, but rises to 53 μm² per μm³ by 5 eV. The sphere's plasmon needs ε₁ near −3.5 and a small ε₂.", "From 0.63 eV to 1.07 eV, ε₁ is negative for one polarisation and positive for another, and that is the widest of several such stretches. But to count as hyperbolic it has to be larger in size than ε₂ in both, and no such range is 0.05 eV wide. Within that stretch it comes nearest at 0.73 eV, where ε is −8.1 + 78i across c and 7.5 + 68i along c.", "The remaining notes are on the crystal's structure and ground state.", "Another structure of this formula, one built by analogy in space group Fd-3m, lies 115 meV per atom below the crystal.", "Against the structure on which the magnetic orders were first compared, the lowest one's relaxation strains the crystal by up to 1.2% and shifts atoms by up to 0.10 Å."]}, "run_times": {"this_property": ["r²SCAN single point with independent-particle optics (6 atoms, 800 k-points, 106 bands, k·p interpolation between the k-points, spin-polarised): 1.8 min on 4 vCPUs (AMD EPYC)."]}}